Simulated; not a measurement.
{"formula": "AgAuV2S4", "space_group": "P-3m1", "property": "magnetocrystalline anisotropy and orbital moments", "method": {"name": "r²SCAN with spin–orbit coupling, by second variation with a local stand-in for r²SCAN's exchange–correlation kernel in the spins' response", "program": "dft", "known_error": "Our tests hardly cover such a crystal, and so don't give its error."}, "notes": ["Orbital moments are means over a site's atoms, within atomic spheres, in second variation, and positive where parallel to the atom's spin.", "The finest k-mesh has 560 points, with 155 empty bands and a smearing of 0.05 eV.", "The anisotropy is for 0 K, and includes the dipolar energy. We haven't tested the orbital moments against measurements.", "An element's sites are numbered as they come in the structure.", "The remaining notes are on the crystal's structure and ground state.", "r²SCAN can choose the wrong magnetic order, or give one to a crystal that really has none."], "caution": "Some of these results are doubtful; see the notes after them.", "values": {"anisotropy_constant_MJ_per_m3": 0.029, "anisotropy_energy_meV_per_magnetic_atom": 0.013, "easy_axis": "[0.50 1 0.35]", "hard_axis": "[0.50 1 −0.10]", "direction_is_clear_of_the_known_error": false, "orbital_moments_μB": {"spins along [0.50 1 0.35]": {"V": -0.004}, "spins along a": {"V": -0.011}}}, "structure": {"cell": {"a": 3.25, "c": 15.154}, "sites": [["Ag", "1a", 0, 0, 0], ["Au", "1b", 0, 0, 0.5], ["V", "2d", "1/3", "2/3", 0.2524], ["S", "2c", 0, 0, 0.1581], ["S", "2c", 0, 0, 0.3465]], "relaxed_in": "r²SCAN", "starting_structure": "a calculated one from the Open Quantum Materials Database"}, "ground_state": {"method": "r²SCAN", "program": "dft", "energy_above_hull_meV_per_atom": 4, "magnetic_order": "antiferromagnetic"}, "notes_on_the_results": {"notes": ["In the calculated order, spins are opposed in 2/3 of the V–V pairs at 3.25 Å. The real crystal's pattern can be another.", "These values may be far off, even in sign, since it is an insulator whose V has 0 of one spin's d orbitals, and none of the other's, over 80% full.", "Spin–orbit coupling is added to the collinear state by second variation. In r²SCAN the spin moments within atomic spheres are V ±0.82, S1 ±0.03, S2 ±0.03 μB. Without spin–orbit coupling, and on a rough k-mesh, the gap is about 0.2 eV.", "The easiest direction comes out as [0.50 1 0.35]. Spins along a cost 0.0127 meV per magnetic atom more, and along [0.50 1 −0.10], the hardest, 0.0224. The barrier between the first two is K = 0.0294 MJ/m³, to within about 0.0005 from the k-points and their smearing. K is less than semilocal functionals usually miss by in an insulator, so which direction is easier isn't settled. The order has less symmetry than the crystal, and this is for the domain whose spins are reversed by the shortest step along [110] and kept by that along a.", "In meV per magnetic atom, the energy along a less that along [0.50 1 0.35] is made of +0.0149 from spin–orbit coupling in second variation and −0.0022 from the dipolar fields of every atom's moment, an anion's too (without a sample's shape). Half the change in each element's spin–orbit energy is Ag +0.0011, Au +0.0147, V −0.0082, S +0.0059. That splits what two elements cause together equally between them, and would add up to the first part if second order were exact.", "The DFT code's own check of how the spins respond is poor here, so second variation may be far off a self-consistent result.", "The remaining notes are on the crystal's structure and ground state.", "In its magnetic order, a distortion strains the crystal by up to 0.5% and shifts atoms by up to 0.04 Å, which is averaged out in the structure that is given.", "Calculated moments can open a gap as narrow as this crystal's in one that is really a metal, as r²SCAN's do in TaSe₂, though a real gap may also be wider."]}, "run_times": {"this_property": ["r²SCAN single point with force-theorem magnetic anisotropy, 2 runs (16 atoms, 70 k-points, spin-polarised): 64 s and 2.8 min (560-point k-mesh for the non-self-consistent bands) on 16 vCPUs (AMD EPYC).", "pymatgen, Ewald sums of magnetic dipoles: 1 s on 4 vCPUs (AMD EPYC).", "Together these used 62 vCPU-minutes."]}}